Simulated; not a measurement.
{"formula": "Zr6Fe5Co", "space_group": "Immm", "property": "Bader charges", "method": {"name": "r²SCAN, with Bader's analysis of the density", "program": "our DFT code", "known_error": "In our tests on over 100 crystals, our DFT code's and VASP's mean charges of an element differed by 0.01 e in the median, and by about 0.3 e at most, in perchlorates, where our DFT code's match a calculation with all the electrons."}, "notes": ["A Bader charge is not an oxidation state: in a salt it's usually smaller, and in an alloy it also counts how the atoms share the space.", "Our own script averages the atoms' charges, and gives any maximum of the density on a bond between two like atoms of a non-metal or metalloid to those atoms.", "Electrons between the atoms, as in an electride, count as an atom's unless the density has a maximum there.", "The remaining notes are on the crystal's structure and ground state.", "r²SCAN puts the magnetic metals Cr, Fe and Co too low in energy beside many of their compounds, so one that has been made can seem unstable, most of all where that element is among its competing phases.", "r²SCAN can give a metal moments that are too large, or that the real one lacks, and can choose the wrong order."], "values": {"mean_charges_e": {"Zr": 1.25, "Fe": -1.25, "Co": -1.25}, "mean_basin_volumes_Å3": {"Zr": 14.4, "Fe": 18.0, "Co": 18.0}}, "structure": {"cell": {"a": 4.534, "b": 6.293, "c": 13.611}, "sites": [["Zr", "4g", 0, 0.2481, 0], ["Zr", "8l", 0, 0.2509, 0.3325], ["Fe", "2b", 0, 0.5, 0.5], ["Fe", "4i", 0, 0, 0.1661], ["Fe", "4j", 0.5, 0, 0.3337], ["Co", "2c", 0.5, 0.5, 0]], "relaxed_in": "r²SCAN", "starting_structure": "a calculated one from the Alexandria database"}, "ground_state": {"method": "r²SCAN", "program": "our DFT code", "energy_above_hull_meV_per_atom": 97, "magnetic_order": "antiferromagnetic"}, "run_times": {"this_property": ["Our DFT code, r²SCAN single point with Bader charges (24 atoms, 240 k-points, spin-polarised): 3.7 min on 16 vCPUs (Intel Xeon)."]}}